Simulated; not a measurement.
{"formula": "BaB2Se6", "space_group": "Cmce", "property": "electronic permittivity and Born charges", "method": {"name": "HSE06 perturbation theory, with the ions held, on the structure from r²SCAN", "program": "dft", "known_error": "In our tests of HSE06 on 19 crystals without moments, the electronic permittivity was typically 2% from the measured one, and at worst 35% too low."}, "notes": ["Those differ slightly, which adds to the error of any difference between the runs, and can by itself fail a check.", "The indices and the reflectance, at normal incidence, hold well below the gap and above the vibrations, and the polarisability is by Clausius and Mossotti's relation. A single permittivity is a mean over directions, and the single index and the reflectance follow from the mean electronic permittivity. The principal indices are listed lowest first, and the birefringence is their spread.", "Tensors have x along a and y in the plane of a and b, and a Born tensor is that of the atom at its site's listed position, with a row for each direction of the field. An element's sites are numbered in the structure's order.", "The structure's stability wasn't tested in HSE06.", "The remaining notes are on the crystal's structure and ground state.", "The gap in r²SCAN is typically 20 to 30% too narrow, by our tests."], "caution": "Some of these results are doubtful; see the notes after them.", "structure": {"cell": {"a": 11.398, "b": 7.715, "c": 10.515}, "sites": [["Ba", "4a", 0, 0, 0], ["B", "8d", 0.3867, 0, 0], ["Se", "8f", 0, 0.0993, 0.3634], ["Se", "16g", 0.208, 0.1853, 0.5921]], "relaxed_in": "r²SCAN", "starting_structure": "a measured one from the Crystallography Open Database"}, "values": {"electronic_permittivity": 5.39, "refractive_index": 2.32, "principal_refractive_indices": [2.195, 2.331, 2.431], "birefringence": 0.236, "reflectance_below_the_gap": 0.158, "electronic_polarisability_Å3_per_formula_unit": 32.8, "electronic_permittivity_tensor": [[5.91, 0, 0], [0, 5.43, 0], [0, 0, 4.82]], "born_charges_e": [{"site": "Ba", "mean": 2.92, "tensor": [[3.22, 0, 0], [0, 3.44, -0.3], [0, 0.03, 2.11]]}, {"site": "B", "mean": 1.28, "tensor": [[1.76, 0, 0], [0, 1.45, -0.78], [0, -0.04, 0.62]]}, {"site": "Se1", "mean": -1.37, "tensor": [[-1.69, 0, 0], [0, -1.33, -0.26], [0, 0.18, -1.08]]}, {"site": "Se2", "mean": -0.69, "tensor": [[-0.84, 0.2, -0.2], [0.15, -0.92, -0.4], [-0.11, -0.16, -0.3]]}]}, "ground_state": {"method": "r²SCAN", "program": "dft", "energy_above_hull_meV_per_atom": 4, "magnetic_order": "none"}, "notes_on_the_results": {"notes": ["The field's k-mesh was a little too coarse. So HSE06's response is corrected by two thirds of the change that r²SCAN shows from that mesh to a converged one, since HSE06's electronic permittivity changed by about that share in our tests. Uncorrected, the mean electronic permittivity is 5.30."]}, "run_times": {"this_property": ["HSE06 single point (18 atoms, 16 k-points): 28 s on 16 vCPUs (AMD EPYC).", "HSE06 DFPT permittivity and Born charges with their ground state (18 atoms, 16 k-points): 20 min on 32 vCPUs (AMD EPYC).", "r²SCAN DFPT permittivity and Born charges with their ground state (18 atoms, 16 k-points): 2.5 min on 16 vCPUs (AMD EPYC).", "r²SCAN DFPT permittivity and Born charges with their ground state (18 atoms, 32 k-points, further k-points of its own for the field's response): 66 s on 16 vCPUs (AMD EPYC).", "Together these used 12 vCPU-hours."]}}